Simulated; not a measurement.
{"formula": "SrGaMoO5", "space_group": "C2/c", "property": "Bader charges", "method": {"name": "r²SCAN+U (U = 2.7 eV on Mo), with Bader's analysis of the density", "program": "our DFT code", "known_error": "In our tests on over 100 crystals, our DFT code's and VASP's mean charges of an element differed by 0.01 e in the median, and by about 0.3 e at most, in perchlorates, where our DFT code's match a calculation with all the electrons."}, "notes": ["Sites are numbered by element in the order of the structure's list, and are given only where an element's atoms differ by 0.05 e or more.", "A Bader charge is not an oxidation state: in a salt it's usually smaller, and in an alloy it also counts how the atoms share the space.", "Our own script averages the atoms' charges, and gives any maximum of the density on a bond between two like atoms of a non-metal or metalloid to those atoms.", "The remaining notes are on the crystal's structure and ground state.", "The gap in r²SCAN+U may be too narrow, but a U on Mo or W can also open a gap in a crystal that is really a metal.", "r²SCAN+U can choose the wrong magnetic order, or give one to a crystal that really has none.", "A U can give moments to a compound with one d electron that really has none, as it does the metal SrVO₃, and VO₂, whose ions really pair."], "structure": {"cell": {"a": 6.893, "b": 9.213, "c": 7.486, "beta": 114.72}, "sites": [["Sr", "4e", 0, 0.326, 0.25], ["Ga", "4e", 0, 0.6903, 0.25], ["Mo", "4a", 0, 0, 0], ["O", "4e", 0, 0.0563, 0.25], ["O", "8f", 0.0946, 0.2046, 0.5946], ["O", "8f", 0.2049, 0.4405, 0.9069]], "relaxed_in": "r²SCAN+U (U = 2.7 eV on Mo)", "starting_structure": "a calculated one from the Alexandria database"}, "values": {"mean_charges_e": {"Sr": 1.66, "Ga": 1.93, "Mo": 2.72, "O": -1.26}, "charges_of_unlike_sites_e": {"O1": -1.18, "O2": -1.3, "O3": -1.26}, "mean_basin_volumes_Å3": {"Sr": 16.9, "Ga": 9.0, "Mo": 9.2, "O": 14.6}}, "ground_state": {"method": "r²SCAN+U", "program": "our DFT code", "energy_above_hull_meV_per_atom": 66, "magnetic_order": "antiferromagnetic"}, "run_times": {"this_property": ["Our DFT code, r²SCAN+U single point with Bader charges (32 atoms, 90 k-points, spin-polarised): 44 s on 16 vCPUs (AMD EPYC)."]}}